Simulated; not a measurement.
{"formula": "Rb2PdRh2S4", "space_group": "Fmmm", "property": "orbital make-up of the electronic states", "method": {"name": "r²SCAN, with Löwdin's projections of the states", "program": "our DFT code", "known_error": "In our tests on 61 crystals, our DFT code and VASP agreed within 0.05 eV on a centre and 1 point on a share nine times in ten, but another choice of orbitals often changes a share by 10 to 60% of itself, and typically moves a centre by 0.1 eV, or by 0.3 for an early metal's d and 0.7 for a metal's p."}, "notes": ["Our DFT code projects the states on free atoms' orbitals, made orthogonal by Löwdin's method, and our own script averages over energy, so counts and shares are approximate.", "A shell's centre is the mean energy of the middle 80% of its filled states, over all its element's atoms, and its marks are the means around their 10% and 90% points. Its count includes its share of the bonds, so a formally empty shell has one too.", "Energies are from the valence-band top, and states are counted down to −12 eV, or −17 for Rb 4p and S 3p. A shell may have gaps between its marks, so its centre is a mean and needn't be a level. Weight in a distant band can pull a mark far out, and the centre too.", "The shares of the highest filled and the lowest empty state are means over any states that are degenerate with them. Those within 0.3 eV can differ, since a flatter band nearby can outweigh that state.", "The rest of the states lies in shells that aren't named, such as most elements' outer s, or in no orbital, as between the atoms. Most metals' empty p shells aren't projected on, so their neighbours' counts and shares take in part of that weight.", "These states are calculated without spin–orbit coupling, which would split Rb 4p.", "The remaining notes are on the crystal's structure and ground state.", "r²SCAN can choose the wrong magnetic order, or give one to a crystal that really has none."], "caution": "The crystal's structure or ground state is in some doubt; see the notes after the results.", "values": {"filled_shells": {"Rb 4p": {"electrons_per_atom": 6.0, "centre_eV": -11.55, "lower_mark_eV": -11.7, "upper_mark_eV": -11.4}, "Pd 4d": {"electrons_per_atom": 8.9, "centre_eV": -3.24, "lower_mark_eV": -5.5, "upper_mark_eV": -1.4}, "Rh 4d": {"electrons_per_atom": 8.0, "centre_eV": -2.42, "lower_mark_eV": -5.2, "upper_mark_eV": -0.8}, "S 3p": {"electrons_per_atom": 4.6, "centre_eV": -3.66, "lower_mark_eV": -5.7, "upper_mark_eV": -1.1}}, "shares_within_0.3_eV_of_the_valence_band_top_percent": {"Rh 4d": 53, "S 3p": 26, "Pd 4d": 15, "the rest": 5}, "shares_within_0.3_eV_of_the_conduction_band_bottom_percent": {"Rh 4d": 59, "S 3p": 31, "Pd 4d": 6, "the rest": 4}, "shares_of_the_highest_filled_state_percent": {"Rh 4d": 55, "S 3p": 20, "Pd 4d": 20, "the rest": 5}, "shares_of_the_lowest_empty_state_percent": {"Rh 4d": 57, "S 3p": 29, "Pd 4d": 10, "the rest": 5}}, "structure": {"cell": {"a": 6.006, "b": 10.578, "c": 13.76}, "sites": [["Rb", "8i", 0, 0, 0.3418], ["Pd", "4a", 0, 0, 0], ["Rh", "8e", 0.25, 0.25, 0], ["S", "16m", 0, 0.1666, 0.1133]], "relaxed_in": "r²SCAN", "starting_structure": "a calculated one from the Open Quantum Materials Database"}, "ground_state": {"method": "r²SCAN", "program": "our DFT code", "energy_above_hull_meV_per_atom": 27, "magnetic_order": "antiferromagnetic"}, "notes_on_the_results": {"notes": ["The highest energy at which Rb 4p holds most of the states is −11.36 eV, and the next band begins 4.60 eV above that.", "The remaining notes are on the crystal's structure and ground state.", "Calculated moments can open a gap as narrow as this crystal's in one that is really a metal, as r²SCAN's do in TaSe₂, though a real gap may also be wider.", "The ground state leaves out spin–orbit coupling, which is strong on Rh, and can change or remove the moments, and with them the order and any gap."]}, "run_times": {"this_property": ["Our DFT code, r²SCAN single point with density of states (18 atoms, 108 k-points, 484-point k-mesh for the density of states, spin-polarised): 2.2 min on 16 vCPUs (Intel Xeon)."]}}